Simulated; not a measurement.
{"material": "amorphous Sb₃₄Ge₂₉Te₃₇", "nominal_atomic_percent": {"Ge": 29.0, "Sb": 34.0, "Te": 37.0}, "how_its_cells_were_made": "A learned potential (a NEP) cooled 6 melts of about 100 atoms (starting temperature 1200 K) at 0.7 K/ps, under 0.3 GPa, and another, PET-MAD, annealed them. VASP, in r²SCAN+rVV10 without spin, then relaxed each glass's atoms and volume at 0 K. The melts were cooled under a load, which was chosen to bring six trial glasses near their measured densities. So fast a quench leaves more disorder than a real glass has, and the composition may really crystallise or unmix.", "cell": "Number 6 of 6. One cell's values scatter about the glass's.", "atoms_in_the_cell": {"Ge": 29, "Sb": 34, "Te": 37}, "structure": {"method": "A learned potential's quench, last relaxed in r²SCAN+rVV10 by our DFT code.", "cubic_cell_side_angstrom": 14.651, "positions_angstrom": {"Ge": [[11.64, 5.12, 9.92], [1.65, 3.71, 13.75], [5.16, 3.37, 8.94], [12.79, 3.38, 6.78], [3.57, 9.6, 13.76], [2.16, 13.59, 8.54], [3.1, 2.6, 10.11], [5.54, 1.26, 13.21], [8.13, 7.26, 7.2], [3.67, 3.81, 0.55], [12.76, 7.64, 12.21], [11.19, 5.26, 7.4], [9.6, 9.13, 0.79], [12.79, 14.4, 2.89], [10.5, 13.04, 12.36], [14.25, 13.34, 8.79], [6.02, 7.53, 8.39], [7.3, 0.59, 11.65], [8.4, 13.57, 7.16], [0.98, 9.46, 8.98], [13.01, 11.04, 11.0], [5.12, 8.43, 4.91], [6.13, 9.51, 14.02], [7.17, 2.11, 9.71], [6.26, 6.44, 1.74], [11.74, 12.39, 1.73], [4.89, 13.31, 5.98], [3.45, 0.9, 11.9], [5.99, 5.53, 9.87]], "Sb": [[13.31, 11.32, 14.4], [8.46, 9.91, 10.97], [1.26, 10.56, 2.01], [12.76, 0.09, 6.99], [4.06, 2.01, 2.57], [11.29, 9.92, 12.81], [8.07, 3.63, 3.02], [1.09, 2.11, 8.38], [0.5, 4.7, 7.18], [11.25, 0.68, 9.47], [5.71, 12.51, 1.48], [12.35, 3.63, 4.13], [0.25, 2.9, 2.95], [1.19, 6.43, 3.1], [13.71, 8.81, 1.21], [2.78, 0.87, 6.4], [8.03, 4.9, 0.37], [6.02, 10.07, 9.24], [11.56, 7.99, 7.02], [0.38, 7.42, 13.63], [2.04, 4.24, 4.78], [4.73, 6.35, 12.11], [0.45, 9.3, 5.87], [2.12, 14.57, 1.98], [10.19, 1.66, 1.28], [0.44, 0.34, 4.31], [10.8, 1.19, 4.06], [10.12, 5.57, 3.82], [7.89, 12.26, 3.55], [3.43, 13.0, 11.16], [5.7, 3.86, 13.53], [6.21, 0.69, 1.1], [2.54, 8.8, 3.97], [6.36, 12.91, 10.75]], "Te": [[9.68, 7.84, 9.27], [5.03, 2.84, 6.44], [9.25, 8.68, 5.36], [9.0, 1.54, 7.81], [13.41, 7.27, 4.59], [13.58, 7.0, 9.76], [8.65, 4.73, 6.84], [3.14, 12.23, 13.91], [9.39, 13.56, 1.13], [9.65, 12.42, 9.86], [6.24, 10.86, 5.83], [13.15, 13.66, 11.44], [12.94, 2.87, 10.34], [13.3, 10.85, 8.33], [2.1, 4.76, 11.33], [9.74, 1.04, 12.44], [3.64, 12.67, 3.46], [12.82, 1.06, 0.53], [14.33, 11.49, 4.24], [5.39, 14.47, 8.59], [14.13, 4.86, 14.56], [7.07, 0.01, 4.85], [10.83, 12.82, 6.07], [1.25, 1.18, 13.31], [10.65, 6.65, 1.2], [7.62, 11.61, 13.47], [3.95, 9.15, 11.05], [2.67, 11.18, 7.6], [3.64, 6.43, 1.06], [10.91, 10.2, 2.91], [0.76, 10.28, 11.62], [8.18, 4.36, 10.8], [10.96, 5.72, 12.41], [7.41, 7.55, 12.79], [6.16, 5.5, 4.15], [3.85, 7.27, 6.99], [6.98, 8.98, 1.92]]}}, "density": {"method": "The volume that VASP's r²SCAN+rVV10 gave after the learned potential's quench.", "known_error": "It was about 4% under the measured density in 32 chalcogenide glasses and films.", "g_per_cm3": 5.79}, "thermal_conductivity": {"method": "Calculated by the harmonic theory of Allen and Feldman, in r²SCAN+rVV10 without spin, by our plane-wave PAW DFT code. That relaxed the cell's atoms again at its volume, to 0.003 eV/Å, and found its force constants by perturbation theory, at 300 eV and Γ. They were interpolated to 4×4×4 wavevectors. The long-ranged forces of the Born charges are left out in this cell, where the filled and empty levels at that k-point, which may be a defect's, lie within 0.5 eV, and the levels there are smeared by 0.05 eV. A mode's diffusivity sums its couplings to the others by the heat flux, and we gave that sum's delta function a Gaussian's standard deviation of 0.3 meV, which is four spacings of the lower half of the modes. The modes have Bose–Einstein statistics, and the structure is frozen at every temperature. Anharmonicity, the long free paths of sound waves, any electrons' heat and a film's interfaces are left out.", "known_error": "It usually reads low, and it failed its check on changes. For about 35 chalcogenide glasses and films at room temperature, it gave a median of about 0.75 of the measured value, and 0.6 to 1.15 for eight in ten. Most bulk selenides read about 0.7, as did Ge₂Sb₂Te₅, the best-measured film, while one laboratory's films and two Te-rich glasses mostly read high. It followed the changes among bulk Ge–Ga–Se glasses, but among like tellurides it did worse than assuming none. Other temperatures are unchecked, and many such glasses soften or crystallise below 600 K.", "at_300_k_w_per_m_k": 0.159, "along_x_y_and_z_at_300_k_w_per_m_k": [0.153, 0.16, 0.164], "by_temperature_w_per_m_k": {"100 K": 0.149, "150 K": 0.155, "200 K": 0.157, "250 K": 0.158, "300 K": 0.159, "400 K": 0.16, "500 K": 0.16, "600 K": 0.16}}, "run_times": ["r²SCAN+rVV10 relaxation, perturbation theory and Allen–Feldman sums in our DFT code (100 atoms): 984 s on 16 vCPUs (AMD EPYC)."]}